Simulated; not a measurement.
{"formula": "Rb2SiOS2", "space_group": "C2/m", "property": "electric field gradients and quadrupole couplings", "method": {"name": "r²SCAN+rVV10", "program": "dft", "known_error": "In our tests on 74 crystals, 83 quadrupole couplings of various elements lay typically 10% from the measured ones, and within 25% four times in five, though small ones can be far off."}, "notes": ["The gradients are for atoms at rest. Vzz is the tensor's principal value of largest size. A coupling is the size of eQVzz/h, for the isotope's tabulated quadrupole moment Q (Stone, IAEA, INDC(NDS)-0833, 2021). A site's number counts its element's sites in the structure's order.", "The remaining notes are on the crystal's structure and ground state.", "The gap in r²SCAN+rVV10 is typically 20 to 30% too narrow, by our tests."], "caution": "Some of these results are doubtful; see the notes after them.", "values": {"sites": {"Rb1": {"Vzz_1e21_V_per_m2": -3.87, "asymmetry": 0.99, "isotope": "87Rb", "quadrupole_coupling_size_MHz": 12.5, "highest_NQR_line_MHz": 7.2}, "Rb2": {"Vzz_1e21_V_per_m2": 4.5, "asymmetry": 0.47, "Vzz_axis": "towards a neighbouring S", "isotope": "87Rb", "quadrupole_coupling_size_MHz": 14.5, "highest_NQR_line_MHz": 7.53}, "Si": {"Vzz_1e21_V_per_m2": 3.46, "asymmetry": 0.19}, "O": {"Vzz_1e21_V_per_m2": 6.25, "asymmetry": 0.94, "isotope": "17O", "quadrupole_coupling_size_MHz": 3.87, "highest_NQR_line_MHz": 1.03}, "S1": {"Vzz_1e21_V_per_m2": 10.6, "asymmetry": 0.24, "isotope": "33S", "quadrupole_coupling_size_MHz": 17.8, "highest_NQR_line_MHz": 8.99}, "S2": {"Vzz_1e21_V_per_m2": 10.7, "asymmetry": 0.2, "isotope": "33S", "quadrupole_coupling_size_MHz": 17.9, "highest_NQR_line_MHz": 9.02}}}, "structure": {"cell": {"a": 13.366, "b": 6.597, "c": 9.379, "beta": 129.75}, "sites": [["Rb", "4i", 0.0683, 0, 0.3239], ["Rb", "4i", 0.2966, 0, 0.1956], ["Si", "4i", 0.3976, 0, 0.8409], ["O", "4g", 0, 0.3188, 0], ["S", "4i", 0.2177, 0, 0.7775], ["S", "4i", 0.3928, 0, 0.6161]], "relaxed_in": "r²SCAN+rVV10", "starting_structure": "a calculated one, made by putting other elements into a structure from the Materials Project or the Crystallography Open Database and relaxing it with the learned potential PET-OMat"}, "ground_state": {"method": "r²SCAN+rVV10", "program": "dft", "energy_above_hull_meV_per_atom": 50, "magnetic_order": "none"}, "notes_on_the_results": {"notes": ["Where the asymmetry is near 1, Vzz's sign and axis say little."]}, "run_times": {"this_property": ["r²SCAN+rVV10 single point with electric field gradients (12 atoms, 144 k-points): 22 s on 16 vCPUs (Intel Xeon)."]}}